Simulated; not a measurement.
{"formula": "ZnPdF4", "space_group": "C2/c", "property": "effective masses", "method": {"name": "r²SCAN without spin–orbit coupling or phonons, as the bare bands' conductivity masses, averaged over each edge's carriers at 300 K", "program": "The DFT code and BoltzTraP2 26.3.1"}, "notes": ["A carrier's mass is the harmonic mean over directions.", "The distance to the next band is the least at one k-point, among the states within 0.1 eV of the edge.", "The moments are held in their order, which a real crystal may have lost at 300 K. Another order, even of nearly the same energy, can halve or double a heavy mass.", "Values are capped at 50 mₑ. A heavier mass is only rough, and the interpolation's noise can make it far too light.", "The remaining notes are on the crystal's structure and ground state.", "r²SCAN can choose the wrong magnetic order, or give one to a crystal that really has none."], "caution": "Some of these results are doubtful; see the notes after them.", "values": {"electron_mass_mₑ": 7.4, "electron_masses_by_direction_mₑ": {"at 3° from c": 3.9, "at 3° from the normal to the bc plane": 7.1, "along b": "over 50"}, "electron_density_of_states_mass_mₑ": 11, "effective_density_of_conduction_states_at_300_K_per_cm3": 8.8e+20, "distance_to_the_next_conduction_band_of_its_spin_eV": 0.0, "hole_mass_mₑ": 21, "hole_masses_by_direction_mₑ": {"at 15° from the normal to the bc plane": 13, "at 15° from c": 16, "along b": "over 50"}, "hole_density_of_states_mass_mₑ": 16, "effective_density_of_valence_states_at_300_K_per_cm3": 1.6e+21, "distance_to_the_next_valence_band_of_its_spin_eV": 0.0}, "structure": {"cell": {"a": 7.239, "b": 11.206, "c": 5.056, "beta": 133.74}, "sites": [["Zn", "4e", 0, 0.0808, 0.25], ["Pd", "4e", 0, 0.6654, 0.25], ["F", "8f", 0.1734, 0.1988, 0.1823], ["F", "8f", 0.2367, 0.0431, 0.7838]], "relaxed_in": "r²SCAN", "starting_structure": "a calculated one from the Alexandria database"}, "ground_state": {"method": "r²SCAN", "program": "dft", "energy_above_hull_meV_per_atom": 65, "magnetic_order": "antiferromagnetic"}, "notes_on_the_results": {"notes": ["Electrons: 3.87 mₑ at 3° from c, 7.12 at 3° from the normal to the bc plane and 170 along b, with a harmonic mean of 7.41. Their density-of-states mass, with all bands and valleys, is 10.7 mₑ. At the edge's own wavevector, the next band of its spin lies 0.16 eV higher. Among the states within 0.1 eV of the edge, that vertical distance falls to zero.", "Holes: 12.8 mₑ at 15° from the normal to the bc plane, 15.8 at 15° from c and 290 along b, with a harmonic mean of 20.7. Their density-of-states mass, with all bands and valleys, is 16.0 mₑ. At the edge's own wavevector, the next band of its spin lies 0.13 eV lower. Among the states within 0.1 eV of the edge, that vertical distance falls to zero.", "The gap of these bands, 2.07 eV, is well under HSE06's, 3.85, so their edges may be other states than the real ones, or have other shapes.", "The magnetic cell is twice as large as the crystal's primitive cell. That folds the bands, so the next band can be the same one, brought from another wavevector.", "The remaining notes are on the crystal's structure and ground state.", "Without a U, the gap in r²SCAN of a compound with moments on an open d shell can be several times too narrow."], "on_the_method": {"known_error": "We have no test on magnets or on bands as narrow as its electrons' and holes', whose masses depend strongly on the functional, and whose real carriers often hop as small polarons."}}, "run_times": {"this_property": ["r²SCAN single point with band energies, 6 runs (24 atoms, 140 k-points, spin-polarised): from 22 s (bands at 1 k-point) to 97 s (bands at 320 k-points) on 16 vCPUs, summing to 4.8 min.", "BoltzTraP2, band interpolation and Boltzmann transport (24 atoms, 28 bands, 473 irreducible k-points): 13 s on 4 vCPUs (AMD EPYC).", "Together these used 77 vCPU-minutes."]}}